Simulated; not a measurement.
{"formula": "ZnGa2S4", "space_group": "P-42m", "property": "point defect", "of": {"defect": "S on Zn's site"}, "method": {"name": "DD-RSH-CAM supercell at one k-point, with the atoms held where r²SCAN left them after a search in PBEsol, and corrected for its size", "program": "VASP 6.6.1, with our DFT code for the band gap and the permittivities, and pydefect 0.10.1 for the correction"}, "notes": ["Charges from +4 to −2 were calculated, in a supercell of 56 atoms whose images lie 10.8 Å apart. There, at one mean-value k-point, away from Γ, VASP relaxed 27 defect structures with PBEsol, and then, with r²SCAN, the best at each charge that the defect held. A relaxation stops, often at its first step in the second functional, once it is predicted to gain under 4 meV more in the first or 8 meV in the second, and that gain is counted. One that runs out of steps may have up to 50 meV left. The size correction (after Kumagai and Oba) uses a static permittivity of 8.5 to 9.1 by axis.", "Only the nearest neighbours are listed, so longer bonds may be left out.", "The remaining notes are on the crystal's structure and ground state.", "A real form can lie above another if it is made at high pressure or temperature. DFT can also misrank two forms, as r²SCAN puts rutile above anatase, and hcp Co above bcc.", "The gap in r²SCAN is typically 20 to 30% too narrow, by our tests."], "caution": "Some of these results are doubtful; see the notes after them.", "structure": {"cell": {"a": 5.191, "c": 5.387}, "sites": [["Zn", "1a", 0, 0, 0], ["Ga", "2f", 0.5, 0, 0.5], ["S", "4n", 0.2621, 0.2621, 0.2453]], "relaxed_in": "r²SCAN", "starting_structure": "a calculated one from the Materials Project"}, "values": {"host_band_gap_eV": 3.75, "stable_charges": null, "transition_levels": [{"charges": "+3/+1", "above_valence_band_eV": null, "below_conduction_band_eV": null}, {"charges": "+1/0", "above_valence_band_eV": 1.07, "below_conduction_band_eV": 2.69}, {"charges": "0/-2", "above_valence_band_eV": 2.66, "below_conduction_band_eV": 1.1}]}, "ground_state": {"method": "r²SCAN", "program": "our DFT code", "energy_above_hull_meV_per_atom": 9, "magnetic_order": "none"}, "notes_on_the_results": {"notes": ["VASP then ran DD-RSH-CAM on seven of the defect's structures and on the perfect cell, with the atoms held. Those are the states that were stable in r²SCAN or might become so, and the hybrid hasn't tested any other charge. The valence-band top is the perfect cell's highest level, moved by r²SCAN's step from its k-point to the true top, and the gap of 3.8 eV is DD-RSH-CAM's by our DFT code. DD-RSH-CAM's share of exact exchange falls from 100% at short range to 18% at long range, which is the inverse of the crystal's electronic permittivity, and is half way between at 0.4 Å.", "At a charge of +2 it was run only without spin, between two states that have spin. So a lower state there may have been missed, and the level that skips it isn't settled.", "As the Fermi level rises through the gap, the defect's charge seems to go from +3 to +1, then 0, then −2. (+3/+1) isn't settled, and came out 0.73 eV above the valence-band top and 3.02 eV below the conduction-band bottom. It takes more than one electron at once (negative U), and there the charge +2 lies 0.45 eV higher. (+1/0) lies 1.07 eV above the valence-band top and 2.69 eV below the conduction-band bottom. (0/−2) lies 2.66 eV above the valence-band top and 1.10 eV below the conduction-band bottom. It takes more than one electron at once (negative U), and there the charge −1 lies 0.12 eV higher.", "Counting from the valence-band top, the study from r²SCAN's energies, in HSE06's gap of 3.2 eV, has (+3/+1) at 0.23 eV; (+1/0) at 0.90 eV; (0/−2) at 2.24 eV. That puts (+3/+1) 2.94 eV, (+1/0) 2.28 eV and (0/−2) 0.94 eV below HSE06's conduction-band bottom.", "At a charge of +3, with one unpaired electron and 60% of the atoms' spin on one S, it has 2 S at 2.07 Å, where Zn had 4 S at 2.33 Å (of which 2 S are now 2.86 to 3.25 Å away), and lies 0.4 Å off the site, and one S atom has moved 0.8 Å away from the defect's site, and two S have formed a bond of 2.12 Å. At a charge of +1, with one unpaired electron and 77% of the atoms' spin on three S, it has 2 S at 2.08 Å, where Zn had 4 S at 2.33 Å (of which 2 S are now 2.95 Å away), and lies 0.6 Å off the site. At a charge of 0, it has 2 S at 2.10 Å, where Zn had 4 S at 2.33 Å (of which 2 S are now 2.83 to 3.18 Å away), and lies 0.8 Å off the site. At a charge of −2, it has 1 S at 2.08 Å and 1 Ga at 2.28 Å, where Zn had 4 S at 2.33 Å (of which 3 S are now 2.78 to 3.37 Å away), and lies 1.5 Å off the site, and one S atom has moved 0.9 Å away from the defect's site.", "At a charge of +4, DD-RSH-CAM leaves a force of 0.9 eV/Å, net of any in the perfect cell, on an atom of a localised state that misses being stable by 0.08 eV, so that state might gain up to some tenths of an eV by relaxing.", "The remaining notes are on the crystal's structure and ground state.", "The crystal lies 9 meV per atom above another structure of this formula, one from the Materials Project in space group I-4."], "on_the_method": {"known_error": "This sort of defect wasn't checked systematically, but donors' levels deeper than 0.1 eV were 0.4 eV from measured ones on average, and anion vacancies' 0.2 eV."}}, "run_times": {"this_property": ["Our DFT code, r²SCAN DFPT permittivity and Born charges with their ground state (7 atoms, 96 k-points, further k-points of its own for the field's response): 44 s on 4 vCPUs (AMD EPYC).", "Our DFT code, RPA@r²SCAN dielectric matrix at one q-point with its ground state (7 atoms, 4 k-points, 1,303 empty bands, 150 eV screening cutoff): 28 s on 16 vCPUs (Intel Xeon).", "Our DFT code, DD-RSH-CAM single point (7 atoms, 54 k-points): 18 s on 16 vCPUs (Intel Xeon).", "Our DFT code, DD-RSH-CAM's screened stand-in single point with band energies, 2 runs (7 atoms, 54 k-points): 24 s (bands at 1 k-point) and 25 s (bands at 4 k-points) on 16 vCPUs.", "Our DFT code, r²SCAN single point (7 atoms, 54 k-points): 8 s on 4 vCPUs (Intel Xeon).", "Our DFT code, HSE06 single point with band energies, 2 runs (7 atoms, 54 k-points): 19 s (bands at 1 k-point) and 43 s (bands at 4 k-points) on 16 vCPUs (Intel Xeon).", "Our DFT code, r²SCAN single point with band energies (7 atoms, 128 k-points, bands at 4 k-points): 9 s on 4 vCPUs (Intel Xeon).", "Our DFT code, r²SCAN DFPT Γ-point phonons, permittivity and Born charges with their ground state (7 atoms, 96 k-points, further k-points of its own for the field's response): 44 s on 4 vCPUs (AMD EPYC 9R45).", "pydefect, finite-size charge corrections, 34 runs: 2 to 3 s each on 4 vCPUs, summing to 74 s.", "Its runs, timed or not, include those on the perfect crystal, and the semilocal search for the defect's structures."]}}